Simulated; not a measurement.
{"formula": "HfMn6Ge6", "space_group": "P6/mmm", "property": "dilute substitutional solute", "of": {"solute": "P"}, "method": {"name": "r²SCAN supercell, relaxed in a fixed cell and corrected for its strain", "program": "dft", "known_error": "In pure non-magnetic metals, plain r²SCAN missed 22 measured heats of solution by 0.13 eV on average and up to 0.5, 32 changes of volume by 0.6 Å³ and up to 3.8, with transition metals' the worst, and 18 bindings with a vacancy by 0.07 eV and up to 0.2, and all three heats at saturation were 0.3 to 0.7 eV too high; no compound was checked; no magnet was checked in this functional."}, "notes": ["One atom of P took the place of one of Ge or Mn or Hf in an antiferromagnetic supercell of 104 atoms that repeats every 10.2 Å, and the atoms were relaxed in the fixed cell. Each of five unlike sites was calculated.", "An element's sites are numbered in the order in which the structure lists them.", "The values leave out spin–orbit coupling.", "The remaining notes are on the crystal's structure and ground state.", "r²SCAN can give a metal moments that are too large, or that the real one lacks, and can choose the wrong order."], "values": {"replaces": "Ge", "site": ["Ge", "2c", "1/3", "2/3", 0], "heat_of_solution_from_its_element_eV": -0.63, "chemical_potential_of_the_replaced_atom_for_that_heat_from_its_element_eV": 0.0, "heat_of_solution_at_saturation_eV": 0.66, "change_of_volume_Å3_per_solute_atom": -3.6}, "structure": {"cell": {"a": 5.092, "c": 8.13}, "sites": [["Hf", "1a", 0, 0, 0], ["Mn", "6i", 0.5, 0, 0.2492], ["Ge", "2c", "1/3", "2/3", 0], ["Ge", "2d", "1/3", "2/3", 0.5], ["Ge", "2e", 0, 0, 0.3387]], "relaxed_in": "r²SCAN", "starting_structure": "a calculated one from the Materials Project"}, "ground_state": {"method": "r²SCAN", "program": "dft", "energy_above_hull_meV_per_atom": 6, "magnetic_order": "antiferromagnetic"}, "notes_on_the_results": {"notes": ["Its heat of solution on Ge1 is −0.63 eV, counted from black P (space group Cmce; measured enthalpies usually start from red P or else from white P, which lies higher), so dissolving it gives off heat. That is for the growth of the host that favours the solute most, with a chemical potential, counted from the element at 0 K, of 0.00 eV for Ge, in equilibrium with elemental Ge. The heat would be −0.31 eV on Ge3, −0.30 eV on Ge2, 1.88 eV on Mn and 2.23 eV on Hf, in the growth that favours each. At saturation the heat on Ge1 is 0.66 eV, with chemical potentials, counted from the elements at 0 K, of −1.29 eV for P and 0.00 eV for Ge, in equilibrium with elemental Ge, solid Mn₅Ge₃ from the Materials Project, solid HfMnGe from the Materials Project and solid HfP from the Materials Project. The higher the heat at saturation, the less dissolves.", "With the P on Ge1, relaxing moves the nearest atoms: 6 Mn by 0.06 Å inwards; 3 Hf by 0.06 Å inwards; 3 Ge by 0.06 Å outwards. The P stays on the site, and as nearest neighbours has 6 Mn at 2.44 Å, 3 Hf at 2.88 Å and 3 Ge at 3.00 Å. By the cell's stress and the host's bulk modulus, each atom of P would shrink the crystal by 3.6 Å³, or 26% of a mean atom's volume. The P has next to no moment.", "On Ge3 the P would change the volume by −1.4 Å³, has a moment of 0.16 μB, and has 6 Mn at 2.58 Å, 1 Hf at 2.61 Å and 1 Ge at 2.78 Å. On Ge2 it would change the volume by −2.2 Å³, has a moment of 0.14 μB, and has 6 Mn at 2.44 Å and 3 Ge at 3.01 Å. On Mn it would change the volume by +8.5 Å³, has next to no moment, and has 4 Mn at 2.25 to 2.70 Å, 6 Ge at 2.46 to 3.25 Å and 1 Hf at 2.85 Å. On Hf it would change the volume by +5.3 Å³, ends 0.87 Å off the site, has next to no moment, and has 4 Mn at 2.43 to 2.86 Å and 3 Ge at 2.49 to 2.59 Å.", "No site between the atoms was calculated. Each cell was relaxed again after the P had been pushed 0.3 Å off its place, so that no symmetry could hold it. That lowered the cell's energy by 0.09 eV for the lone P on Mn and 0.65 eV for the lone P on Hf, and the results above are for those forms. A lower form may still have been missed. Zero-point motion and the entropy of vibrations are left out."]}, "run_times": {"this_property": ["Choice of a supercell: 2 s on 16 vCPUs (AMD EPYC).", "r²SCAN single point (26 atoms, 576 k-points, spin-polarised): 2.2 min on 4 vCPUs (AMD EPYC 9R45).", "r²SCAN single point, 6 runs (spin-polarised): from 61 s (26 atoms, 576 k-points) to 9.8 min (104 atoms, 144 k-points) on 16 vCPUs (AMD EPYC), summing to 37 min.", "r²SCAN single point, 3 runs (104 atoms, 144 k-points, spin-polarised): 11 to 26 min each on 32 vCPUs, summing to 53 min.", "r²SCAN relaxation in a fixed cell, 17 runs (104 atoms, 18 k-points, spin-polarised): from 2.3 min (4 steps) to 13 min (9 steps) on 16 vCPUs (AMD EPYC), summing to 94 min.", "Together these used 63 vCPU-hours.", "Its runs, timed or not, include those on the perfect crystal, but not any shared ones behind its elements' energies and its competing phases."]}}